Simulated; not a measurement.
{"property": "charge levels of a point defect", "host": "3C-SiC", "formula": "SiC", "space_group": "F-43m", "defect": "an interstitial H", "symbol": "H_i", "method": "The defects' values and the gaps are calculated by DFT, and not measured. The main ones are the hybrid HSE06's, with r²SCAN's beside them where those were obtained. The program is the DFT code, a plane-wave PAW code, at 420 eV, with one mean-value k-point in each supercell. In every functional the cell is held at r²SCAN's lattice, and the host's sites and the distances between them are r²SCAN's. At each charge r²SCAN relaxed many starts in the small cell (sites, bonds made or broken, spins and random moves), and the best of those in the main cell. HSE06 then relaxed the best few at the charges that might be stable, with further starts where a carrier might settle on one atom. In the main cell the lowest states' energies add r²SCAN's change from that k-point to a 2×2×2 mesh. Charged cells have Kumagai and Oba's correction (Phys. Rev. B 89, 195205), by our own code, with the static permittivity. Band edges are the perfect crystal's in the same functional, a hybrid's from a coarse mesh plus r²SCAN's change to a fine one, and they aren't shifted to the measured gap. As a check of the size, r²SCAN's lowest structures were relaxed again in the large cell. There is no spin–orbit coupling, dispersion term or vibrational energy. Each run's spin is collinear and fixed. Open shells with no net spin were tried only on dangling bonds in a covalent crystal, or where some moments had turned over by themselves. Holes on separate anions were mostly tried only with parallel spins, so their net spin is undecided.", "known_error": "Against 60 measured levels of pairs, most of them in Si and none a deep one in an oxide, this method's HSE06 missed by 0.09 eV on average and by at most 0.42, so close levels or spins may be in the wrong order, and 14 of the 60 came out metastable or at or beyond a band's edge. Against 18 measured binding energies HSE06 missed by 0.21 eV on average and by at most 0.74, nearly always binding too strongly. Other functionals' values weren't checked against measurements. Levels in wide-gap oxides and nitrides are probably less sure, since they move with the share of exact exchange. The large cell moved about 95% of r²SCAN's levels and bindings by 0.09 eV or less, though it tends to move a layered host's further. Searching 61 defects again, with three times the random moves, found a lower state in HSE06 for 5 of them, by 0.2 to 0.5 eV, and at 7 of 183 stable charges.", "definitions": "Each charge has the lowest sites, shape and spin that were found for it, so a level may join states on unlike sites. Levels are thermodynamic. Stable charges, structures and unlabelled values are HSE06's. A level at or just beyond an edge is of a localised state, and may lie inside the real gap, above all where HSE06's is too narrow. Another functional's values are for the same charges, from its own valence band, and may lie outside its own gap. They're left out where no such state was obtained in it, or its lowest isn't counted. A state isn't counted if a carrier has over 30% of its weight spread on the far half of the atoms, so shallow, hydrogen-like levels are missing, and such a donor or acceptor shows as charged across the gap. Nor is one in which the host breaks down at an extreme charge, by joining its anions with more holes than the parts bring or by further atoms leaving their sites, though most that have a milder charge's shape do count, as do most pairs with v_O at +2. Such states weren't searched in full. A state's energy is its cell's less the perfect cell's, with its electrons exchanged at the valence band's top and no reservoir for its atoms. Its nearest atoms are in Å from its middle. An atom's moment is the spin in its share of the cell, which can be a neighbour's dangling bond's. A small v is a vacancy.", "notes_with_values_in_HSE06_unless_they_name_another_method": [], "band_gap_eV": {"HSE06": 2.23, "r2SCAN": 1.71}, "stable_charges_in_HSE06": [1, -1], "charge_transition_levels": [{"transition": "(+1/-1)", "above_valence_band_eV": {"HSE06": 1.74, "r2SCAN": 1.29, "r2SCAN_in_the_large_cell": 1.29}, "below_conduction_band_in_HSE06_eV": 0.49}], "levels_of_metastable_charges_between": [{"transition": "(0/-1)", "above_valence_band_eV": {"HSE06": 1.11, "r2SCAN": 0.77}, "below_conduction_band_in_HSE06_eV": 1.12}], "states": [{"method": "HSE06, with r²SCAN's change to the finer mesh in its energy", "charge": 1, "stable_for_fermi_levels_eV": [0.0, 1.74], "net_spin_μB": 0, "structure": "One H lies between the sites, with 1 C at 1.11 Å.", "energy_eV": {"HSE06": -15.302}, "of_which_Kumagai_Oba_correction_eV": 0.163, "nearest_atoms": ["H 0.00 0.00 0.00", "C 0.46 -0.71 0.72", "Si 1.73 0.42 -0.41", "Si -0.63 -1.90 -0.38", "Si -0.62 0.39 1.91", "C 0.53 1.45 -1.43", "C -1.66 -0.74 -1.43", "C -1.66 1.45 0.75", "Si -0.57 0.36 -2.54", "Si -0.57 2.55 -0.34"]}, {"method": "HSE06, with r²SCAN's change to the finer mesh in its energy", "charge": 0, "stable_for_fermi_levels_eV": null, "net_spin_μB": 1, "structure": "One H lies between the sites, with 1 C at 1.08 Å. Of the host's other atoms, these have drawn apart: Si–C from 1.89 to 2.80 Å. Its largest moments, in μB, are 0.25 on Si.", "energy_eV": {"HSE06": -12.93}, "of_which_Kumagai_Oba_correction_eV": 0}, {"method": "HSE06, with r²SCAN's change to the finer mesh in its energy", "charge": -1, "stable_for_fermi_levels_eV": [1.74, 2.23], "net_spin_μB": 0, "structure": "One H lies between the sites, with 4 Si at 1.81 to 1.82 Å.", "energy_eV": {"HSE06": -11.819}, "of_which_Kumagai_Oba_correction_eV": 0.135, "nearest_atoms": ["H 0.00 0.00 0.00", "Si -1.05 -1.05 1.04", "Si 1.05 1.05 1.05", "Si -1.05 1.05 -1.05", "Si 1.05 -1.05 -1.05", "C 0.00 0.00 2.23", "C 0.00 2.23 0.00", "C -2.23 0.00 0.00", "C 2.23 0.00 0.00", "C 0.00 -2.23 0.00", "C 0.00 0.00 -2.23"]}], "search": {"charges_tried": [-3, -2, -1, 0, 1, 2, 3], "r2SCAN_relaxations_in_the_small_cell": 323, "r2SCAN_relaxations_in_the_main_cell": 13, "HSE06_relaxations": 4}, "host_crystal": {"lattice": "relaxed in r²SCAN", "primitive_cell_Å": ["2.1781 -2.1781 0.0000", "-2.1781 0.0000 -2.1781", "2.1781 2.1781 0.0000"], "atoms_Å": ["Si 0.0000 0.0000 0.0000", "C 1.0891 -1.0891 -1.0891"], "static_permittivity_in_r2SCAN_xx_yy_zz": [9.8, 9.8, 9.8], "supercells": {"small": {"atoms": 90, "nearest_image_Å": 10.2}, "main": {"atoms": 216, "nearest_image_Å": 13.1, "matrix": [[-3, 0, 3], [-3, 0, -3], [-3, -6, -3]], "k_point": [0.23, -0.23, -0.25]}, "large": {"atoms": 512, "nearest_image_Å": 17.4}}}, "run_times": ["search of many r²SCAN relaxations, four at a time, in the small cell, 7 runs (91 atoms): 156 to 851 s each on 16 vCPUs (AMD EPYC).", "r²SCAN relaxation, in the main cell, 14 runs: 45 to 152 s each on 8 vCPUs (AMD EPYC).", "HSE06 band edges, in the primitive cell (2 atoms): 6 s on 32 vCPUs (AMD EPYC).", "r²SCAN band edges, in the primitive cell, 2 runs (2 atoms): 4 to 17 s each on 32 vCPUs (AMD EPYC).", "HSE06 relaxation, in the main cell, 5 runs: 5 to 10 s each on one H100.", "r²SCAN single point, in the main cell on 2×2×2 k-points, 9 runs: 54 to 192 s each on 16 vCPUs (AMD EPYC).", "r²SCAN single point, in the main cell, 4 runs: 30 to 69 s each on 8 vCPUs (AMD EPYC).", "r²SCAN relaxation, in the large cell, 3 runs: 5 to 6 s each on one H100."]}